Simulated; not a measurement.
{"series": "Capture at the (0/-1) level of B_C in diamond, alone and with a neighbouring defect", "what_changes": "the neighbour", "about": "These values are gathered from the members' own records, and the series may have further members that aren't given here. A pair of members is compared in the methods that have both. The methods disagree on it if two put it in opposite orders, each by more than any stated margin, and it's otherwise too close to tell if one is within that margin. Signs are counted likewise. A percentage is null where the mean size is within the margin. Agreement between methods doesn't show that they're right.", "quantities": [{"quantity": "the level above the valence band, in eV", "methods_and_checks": ["DFT, in supercells of 120 to 224 sites, with the screened hybrid HSE06, r²SCAN with 1/ε∞ of exact exchange (DD-r²SCAN), the middle-range hybrid HISS and plain r²SCAN. Each has its own band edges and its own curves, along the line between the two charges' minima. A small v is a vacancy. HSE06's levels passed their lab check, missing 55 measured ones, mostly in Si, Ge and GaN, by 0.13 eV on average (10% of the gap), while HISS's and r²SCAN's failed it. HSE06's differences within a host missed by 0.14 eV, nearly their own mean size, its only three in oxides were about 0.4 eV too shallow, and no gate oxide or silicon nitride was checked."], "members": [{"member": "B_C–v_C", "HSE06": 1.84, "DD-r²SCAN": 1.9, "HISS": 2.14, "r²SCAN": 1.39}, {"member": "B_C–H_i", "note": "Its own record has further notes.", "HSE06": 4.22, "DD-r²SCAN": 4.2, "HISS": 4.59, "r²SCAN": 3.52}, {"member": "B_C–Be_C", "HSE06": 0.69, "DD-r²SCAN": 0.82, "HISS": 0.87, "r²SCAN": 0.42}, {"member": "B_C–B_C", "HSE06": 1.36, "DD-r²SCAN": 1.4, "HISS": 1.64}, {"member": "B_C–N_C", "note": "Its own record has further notes.", "HSE06": 4.79, "DD-r²SCAN": 4.77, "HISS": 5.18, "r²SCAN": 4.09}, {"member": "B_C–O_C", "note": "Its own record has further notes.", "HSE06": 3.51, "DD-r²SCAN": 3.48, "HISS": 3.89, "r²SCAN": 2.83}, {"member": "B_C–Mg_C", "DD-r²SCAN": 2.24, "HISS": 2.38}, {"member": "Al_C–B_C", "HSE06": 2.24, "HISS": 2.49, "r²SCAN": 1.71}, {"member": "B_C–Si_C", "note": "Its own record has further notes.", "HSE06": 1.51, "DD-r²SCAN": 1.64, "HISS": 1.79, "r²SCAN": 1.09}, {"member": "B_C–S_C", "HSE06": 4.8, "DD-r²SCAN": 5.03, "HISS": 5.37, "r²SCAN": 4.28}, {"member": "B_C–Ge_C", "note": "Its own record has further notes.", "HSE06": 1.57, "HISS": 1.85, "r²SCAN": 1.15}, {"member": "B_C–Sn_C", "note": "Its own record has further notes.", "HSE06": 2.44, "DD-r²SCAN": 2.61, "HISS": 2.78, "r²SCAN": 2.02}]}, {"quantity": "the mean of the two charges' relaxation energies, in eV"}, {"quantity": "the classical barrier to capturing an electron, in eV, where the level is in the gap and the curves give one under 2.5", "methods_and_checks": ["DFT, in supercells of 120 to 224 sites, with the screened hybrid HSE06, r²SCAN with 1/ε∞ of exact exchange (DD-r²SCAN), the middle-range hybrid HISS and plain r²SCAN. Each has its own band edges and its own curves, along the line between the two charges' minima. A small v is a vacancy. These missed their lab check: half of 16 in HSE06 were 0.12 to 2.3 eV where the measured activation energy is under 0.09, so a high one doesn't show that the real capture is slow."], "members": [{"member": "B_C–v_C", "note": "HSE06's is over 2.5."}, {"member": "B_C–H_i", "note": "Its own record has further notes. HSE06's and r²SCAN's rest on an extended curve."}, {"member": "B_C–Be_C", "note": "HSE06's is over 2.5."}, {"member": "B_C–B_C", "note": "HSE06's is over 2.5."}, {"member": "B_C–N_C", "note": "Its own record has further notes. HSE06's, DD-r²SCAN's and r²SCAN's rest on an extended curve."}, {"member": "B_C–O_C", "note": "Its own record has further notes. HSE06's is 0.0 to 0.2, by where the extension begins. DD-r²SCAN's rests on an extended curve.", "DD-r²SCAN": 0.03}, {"member": "B_C–Mg_C", "note": "HSE06's is over 2.5."}, {"member": "Al_C–B_C", "note": "HSE06's is over 2.5."}, {"member": "B_C–Si_C", "note": "Its own record has further notes. HSE06's is over 2.5."}, {"member": "B_C–S_C", "note": "DD-r²SCAN's rests on an extended curve.", "HSE06": 0.0, "DD-r²SCAN": 0.01, "HISS": 0.01, "r²SCAN": 0.08}, {"member": "B_C–Ge_C", "note": "Its own record has further notes. HSE06's is over 2.5."}, {"member": "B_C–Sn_C", "note": "Its own record has further notes. HSE06's is over 2.5."}]}, {"quantity": "the classical barrier to capturing a hole, in eV, where the level is in the gap and the curves give one under 2.5", "methods_and_checks": ["DFT, in supercells of 120 to 224 sites, with the screened hybrid HSE06, r²SCAN with 1/ε∞ of exact exchange (DD-r²SCAN), the middle-range hybrid HISS and plain r²SCAN. Each has its own band edges and its own curves, along the line between the two charges' minima. A small v is a vacancy. These missed their lab check: half of 16 in HSE06 were 0.12 to 2.3 eV where the measured activation energy is under 0.09, so a high one doesn't show that the real capture is slow."], "members": [{"member": "B_C–v_C", "note": "HSE06's is over 2.5."}, {"member": "B_C–H_i", "note": "Its own record has further notes. HSE06's is not found, as the level stops moving."}, {"member": "B_C–Be_C", "note": "HSE06's, DD-r²SCAN's and HISS's rest on an extended curve."}, {"member": "B_C–B_C", "note": "HSE06's, HISS's and r²SCAN's rest on an extended curve."}, {"member": "B_C–N_C", "note": "Its own record has further notes. HSE06's is over 2.5."}, {"member": "B_C–O_C", "note": "Its own record has further notes. HSE06's is not found, as the level stops moving."}, {"member": "B_C–Mg_C", "note": "HSE06's is over 2.5."}, {"member": "Al_C–B_C", "note": "HSE06's is over 2.5."}, {"member": "B_C–Si_C", "note": "Its own record has further notes. HSE06's, DD-r²SCAN's, HISS's and r²SCAN's rest on an extended curve."}, {"member": "B_C–S_C", "note": "HSE06's is over 2.5."}, {"member": "B_C–Ge_C", "note": "Its own record has further notes. HSE06's, DD-r²SCAN's, HISS's and r²SCAN's rest on an extended curve."}, {"member": "B_C–Sn_C", "note": "Its own record has further notes. HSE06's is over 2.5."}]}]}